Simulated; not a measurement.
{"material": "LiPt7", "structure_type": "space group Fm-3m", "space_group": "Fm-3m (225)", "method": "Plane-wave PAW DFT, on a perfect, fully ordered crystal. r²SCAN, PBEsol and RPBE each relaxed it at 0 K within its space group, and searched its primitive cell for a lower electronic or magnetic state. Each keeps its own lattice. The main method is r²SCAN, whose lattice and moments any further method takes, with no such search. Spin–orbit coupling is left out unless it's named. The linearised Boltzmann equation was solved with harmonic phonons and their couplings from density-functional perturbation theory. It leaves out thermal expansion, anharmonicity, defects, and scattering by other electrons or by spins. A mean resistivity is that of the mean conductivity. A mean free path is the Fermi surface's ρλ over the resistivity, unless it's weighted by the current.", "lab_check": "This method missed its lab check. At room temperature the main method differed from the measured phonon-limited resistivities of 10 compounds by a factor of 1.6 on average (7 too low). Studies of one compound can differ by 70%. It differed from 16 less certain values, most of which include defects' resistance, by a factor of 1.9 on average (15 too low).", "conventional_cell_by_method": {"r²SCAN": {"a_A": 7.7973}, "PBEsol": {"a_A": 7.7536}, "RPBE": {"a_A": 7.9043}}, "primitive_cell_in_r²SCAN": {"vectors_A": [[0.0, 3.8987, 3.8987], [3.8987, 0.0, 3.8987], [3.8987, 3.8987, 0.0]], "fractional_sites": [["Li", 0.0, 0.0, 0.0], ["Pt", 0.5, 0.5, 0.5], ["Pt", 0.5, 0.0, 0.0], ["Pt", 0.0, 0.5, 0.5], ["Pt", 0.0, 0.5, 0.0], ["Pt", 0.5, 0.0, 0.5], ["Pt", 0.0, 0.0, 0.5], ["Pt", 0.5, 0.5, 0.0]]}, "by_method": {"r²SCAN": {"resistivity_uohm_cm": {"295 K": 11.0, "373 K": 13.9, "673 K": 24.1}, "at_295_K": {"mean_free_path_nm": 4.85, "current_weighted_mean_free_path_nm": 5.97}, "on_the_0_K_Fermi_surface": {"electron_phonon_coupling": 0.478, "transport_coupling": 0.487, "log_mean_phonon_meV": 11.8, "squared_plasma_energy_eV2": 49.0}}, "PBEsol": {"resistivity_uohm_cm": {"295 K": 9.21, "373 K": 11.7, "673 K": 20.4}, "at_295_K": {"mean_free_path_nm": 5.61, "current_weighted_mean_free_path_nm": 6.69}, "on_the_0_K_Fermi_surface": {"electron_phonon_coupling": 0.406, "transport_coupling": 0.409, "log_mean_phonon_meV": 12.8, "squared_plasma_energy_eV2": 49.8}}, "RPBE": {"resistivity_uohm_cm": {"295 K": 11.6, "373 K": 14.7, "673 K": 25.5}, "at_295_K": {"mean_free_path_nm": 4.67, "current_weighted_mean_free_path_nm": 5.69}, "on_the_0_K_Fermi_surface": {"electron_phonon_coupling": 0.444, "transport_coupling": 0.456, "log_mean_phonon_meV": 11.3, "squared_plasma_energy_eV2": 43.7}}, "r²SCAN with spin–orbit coupling": {"resistivity_uohm_cm": {"295 K": 14.9, "373 K": 18.9, "673 K": 32.8}, "at_295_K": {"mean_free_path_nm": 4.19, "current_weighted_mean_free_path_nm": 5.02}, "on_the_0_K_Fermi_surface": {"electron_phonon_coupling": 0.47, "transport_coupling": 0.474, "log_mean_phonon_meV": 12.1, "squared_plasma_energy_eV2": 35.8}}}, "mean_resistivity_at_295_K": {"range_across_methods_as_percent_of_their_mean": 49.0, "over_copper's_in_the_same_functional": {"r²SCAN": 6.66, "PBEsol": 5.68, "RPBE": 6.22, "r²SCAN with spin–orbit coupling": 8.98}}, "convergence_in_r²SCAN_at_295_K": {"meshes": {"electrons": [12, 12, 12], "phonons": [3, 3, 3], "scattering": [12, 12, 12]}, "compared_with": "only a scattering mesh of half the divisions", "largest_change_of_the_resistivity_along_an_axis_percent": 0.0}, "run_times": ["r²SCAN relaxation of the crystal, with a search for lower electronic states, in the DFT code (8 atoms): 91 s on 32 vCPUs (AMD EPYC 9755).", "PBEsol relaxation of the crystal, with a search for lower electronic states, in the DFT code (8 atoms): 38 s on 32 vCPUs (AMD EPYC 9755).", "RPBE relaxation of the crystal, with a search for lower electronic states, in the DFT code (8 atoms): 41 s on 32 vCPUs (AMD EPYC 9755).", "r²SCAN phonons and phonon-limited resistivity, in the DFT code, 2 runs (8 atoms): 85 to 110 s each on one H100.", "PBEsol phonons and phonon-limited resistivity, in the DFT code, 2 runs (8 atoms): 58 to 106 s each on one H100.", "RPBE phonons and phonon-limited resistivity, in the DFT code, 2 runs (8 atoms): 87 to 114 s each on one H100.", "r²SCAN with spin–orbit coupling phonons and phonon-limited resistivity, in the DFT code, 2 runs (8 atoms): 251 to 332 s each on one H100."]}